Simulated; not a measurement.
{"formula": "NiSbS", "space_group": "P2_1/c", "property": "electric field gradients and quadrupole couplings", "method": {"name": "r²SCAN", "program": "our DFT code", "known_error": "In our tests on 74 crystals, none a known magnet or with a U, 83 quadrupole couplings lay typically 10% from the measured ones, but small ones can be far off, and in four salts with nearly degenerate d orbitals Fe's Mössbauer splittings were mostly 1.6 to 3 times too large."}, "notes": ["The gradients are for atoms at rest. Vzz is the tensor's principal value of largest size. A coupling is the size of eQVzz/h, for the isotope's tabulated quadrupole moment Q (Stone, IAEA, INDC(NDS)-0833, 2021).", "Spin–orbit coupling is left out, which can move the gradients at and beside Sb. In our tests it moved some heavy elements' by next to nothing, and Bi's in Bi₂Se₃ by over half.", "The gradient at Ni is less sure than the known error says. In our repeats of gradients over 0.3 × 10²¹ V/m² that passed our other checks, our DFT code's and VASP's sizes differed by over a quarter at 17 of 48 sites of Ni and 12 of 44 of Ir, against 4% of all others.", "The gradients are those of the magnetic state, whose order, uneven filling of the orbitals or slight distortion can give a site a gradient or an asymmetry that the structure's symmetry forbids. Where it makes a site's atoms differ, the largest is given. An NQR line leaves out the hyperfine field of that order, which would split it."], "caution": "Some of these results are doubtful; see the notes after them.", "structure": {"cell": {"a": 6.14, "b": 5.907, "c": 6.206, "beta": 105.59}, "sites": [["Ni", "4e", 0.2248, 0.0163, 0.2375], ["Sb", "4e", 0.351, 0.6253, 0.145], ["S", "4e", 0.1421, 0.1289, 0.8544]], "relaxed_in": "r²SCAN", "starting_structure": "a calculated one from the Alexandria database"}, "values": {"sites": {"Ni": {"Vzz_1e21_V_per_m2": 2.32, "asymmetry": 0.53, "isotope": "61Ni", "quadrupole_coupling_size_MHz": 9.08, "highest_NQR_line_MHz": 4.75}, "Sb": {"Vzz_1e21_V_per_m2": 28.8, "asymmetry": 0.36, "Vzz_axis": "towards a neighbouring S", "isotope": "121Sb", "quadrupole_coupling_size_MHz": 379, "highest_NQR_line_MHz": 111}, "S": {"Vzz_1e21_V_per_m2": 5.56, "asymmetry": 0.67, "isotope": "33S", "quadrupole_coupling_size_MHz": 9.34, "highest_NQR_line_MHz": 5.0}}}, "ground_state": {"method": "r²SCAN", "program": "our DFT code", "energy_above_hull_meV_per_atom": 20, "magnetic_order": "antiferromagnetic", "kind_of_order_is_decided_in_this_method": false}, "notes_on_the_results": {"notes": ["By Löwdin's projections, Sb's p orbital along the axis of Vzz holds 0.82 electrons, and the two across it 1.14 each on average. These counts move charge from anions to cations, so they compare only between sites with like neighbours, and to about 0.03 electron. In our tests such counts followed large changes of a gradient, but not always those of about 10%.", "At Ni and S, a coarser mesh of k-points may change the gradient by up to a quarter, or by 0.04 × 10²¹ V/m² where it is small.", "The remaining notes are on the crystal's structure and ground state.", "The crystal lies 20 meV per atom above another structure of this formula, a measured one (COD 9012259) in space group P2_13.", "The magnetic order is undecided, since the lowest states are too close to rank with confidence. Only some starts reach its moments, and DFT often gives such a metal moments that the real one lacks, so this one's may not be real."]}, "run_times": {"this_property": ["Our DFT code, r²SCAN single point with electric field gradients, 2 runs (12 atoms, spin-polarised): 62 s (432 k-points) and 5.8 min (840 k-points) on 16 vCPUs.", "Our DFT code, r²SCAN single point (12 atoms, 432 k-points, spin-polarised): 5.5 min on 16 vCPUs (Intel Xeon).", "Together these used 3.3 vCPU-hours."]}}